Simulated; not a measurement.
{"formula": "LaHfTaO6", "space_group": "P-31c", "property": "lattice thermal conductivity", "of": {"temperature_K": 300}, "method": {"name": "the phonons' Boltzmann equation with three-phonon, four-phonon and isotope scattering, and wave-like tunnelling between branches, on forces from r²SCAN", "program": "The DFT code, phono3py 4.13 and FourPhonon 1.3, with our own scripts for the force constants", "known_error": "In our test of r²SCAN near 300 K on 44 crystals that are bonded in three dimensions, it lay typically 13% above single crystals' measured values and 50% above polycrystals', and one in ten was off by a factor of 2."}, "notes": ["The crystal is taken as perfectly ordered, and any mixing of its elements on one kind of site, as in a solid solution, would usually lower the conductivity, and greatly if their masses differ widely.", "The conductivity is a mean over directions, for the perfect lattice as it is at 0 K, whether or not that survives to this temperature.", "The force constants were fitted to the forces in 78 randomly displaced supercells, with Born charges found by perturbation theory with r²SCAN.", "The strongest bonds set the cubic forces' share, which says little of a loosely held atom.", "The carriers' medians are weighted by the heat that each mode carries, and that of the free path needn't be the product of the other two. These medians follow whichever modes still carry the heat, so more scattering can raise them.", "Branches are counted from the lowest at each wavevector.", "The phonons' mesh has 405 wavevectors, and a listed mode's share of the heat is that of all its equivalent wavevectors together. The modes nearest Γ also stand for the longer waves that the mesh misses, so their shares, and those of the lowest frequencies, depend on the mesh.", "Tunnelling between branches is in the conductivity, and is left out of the shares of the heat and of the medians.", "Wavevectors q are in the reciprocal axes of the conventional cell.", "The values leave out spin–orbit coupling.", "The remaining notes are on the crystal's structure and ground state.", "In a wide-gap oxide of Ti, V, Nb, Ta, Mo or W, the gap in r²SCAN is typically 0 to 15% below the measured edge of absorption, by our tests."], "caution": "Some of these results are doubtful; see the notes after them.", "values": {"conductivity_W_per_m_K": 4.7, "conductivity_by_axis_W_per_m_K": {"a": 5.1, "b": 5.1, "c": 3.8}, "isotopically_pure_conductivity_W_per_m_K": 4.7, "conductivity_in_100_nm_grains_W_per_m_K": 3.5, "conductivity_by_axis_within_one_100_nm_grain_W_per_m_K": {"a": 3.7, "b": 3.7, "c": 2.9}, "frequency_below_which_heat_is_carried_in_100_nm_grains_cm-1": {"50%": 61, "90%": 222}, "percent_of_heat_by_the_lowest_three_branches_in_100_nm_grains": 51, "lattice_thermal_diffusivity_mm2_per_s": 2.1, "isochoric_heat_capacity_MJ_per_m3_K": 2.25, "heat_carriers": {"median_free_path_nm": 21, "median_speed_km_per_s": 2.4, "median_lifetime_ps": 8.7, "percent_of_heat_capacity_that_carries_half_the_heat": 1.5}, "frequency_below_which_heat_is_carried_cm-1": {"50%": 53, "90%": 157}, "percent_of_heat_by_frequency_cm-1": {"0 to 50": 48, "50 to 100": 34, "100 to 150": 7, "150 to 200": 4, "200 to 250": 2, "250 to 300": 2, "over 300": 4}, "percent_of_heat_by_branch": {"1": 21, "2": 19, "3": 21, "4": 4, "5": 4, "6": 4, "7 to 54": 26}, "modes_that_carry_the_most_heat": [{"branch": 3, "at": "q = (1/9, 0, 0)", "equivalent_wavevectors": 6, "frequency_cm-1": 48, "speed_km_per_s": 5.9, "lifetime_ps": 24, "percent_of_heat": 9.1}, {"branch": 1, "at": "q = (1/9, 0, 1/5)", "equivalent_wavevectors": 12, "frequency_cm-1": 26, "speed_km_per_s": 2.5, "lifetime_ps": 48, "percent_of_heat": 5.2}, {"branch": 2, "at": "q = (1/9, 0, 1/5)", "equivalent_wavevectors": 12, "frequency_cm-1": 27, "speed_km_per_s": 3.0, "lifetime_ps": 28, "percent_of_heat": 4.6}, {"branch": 3, "at": "q = (1/9, 0, 1/5)", "equivalent_wavevectors": 12, "frequency_cm-1": 54, "speed_km_per_s": 5.2, "lifetime_ps": 9.7, "percent_of_heat": 4.6}, {"branch": 3, "at": "q = (0, 0, 1/5)", "equivalent_wavevectors": 2, "frequency_cm-1": 28, "speed_km_per_s": 4.2, "lifetime_ps": 58, "percent_of_heat": 3.2}, {"branch": 2, "at": "q = (1/9, 0, 0)", "equivalent_wavevectors": 6, "frequency_cm-1": 26, "speed_km_per_s": 3.2, "lifetime_ps": 23, "percent_of_heat": 2.5}, {"branch": 1, "at": "q = (1/9, 0, 0)", "equivalent_wavevectors": 6, "frequency_cm-1": 18, "speed_km_per_s": 2.0, "lifetime_ps": 46, "percent_of_heat": 2.0}, {"branch": 2, "at": "q = (1/9, 1/9, 0)", "equivalent_wavevectors": 6, "frequency_cm-1": 39, "speed_km_per_s": 2.7, "lifetime_ps": 27, "percent_of_heat": 1.4}], "heat_capacity_weighted_anharmonic_linewidth_percent_of_frequency": 2.3, "cubic_forces_at_classical_thermal_displacements_percent_of_harmonic": 14, "four_phonon_percent_of_heat_carrying_phonons_scattering": 5, "tunnelling_percent_of_conductivity": 9}, "structure": {"cell": {"a": 5.393, "c": 10.236}, "sites": [["La", "2b", 0, 0, 0], ["Hf", "2c", "1/3", "2/3", 0.25], ["Ta", "2d", "2/3", "1/3", 0.25], ["O", "12i", 0.0122, 0.3745, 0.6424]], "relaxed_in": "r²SCAN", "starting_structure": "a calculated one from the Alexandria database"}, "ground_state": {"method": "r²SCAN", "program": "dft", "energy_above_hull_meV_per_atom": 49, "magnetic_order": "none"}, "notes_on_the_results": {"notes": ["The conductivity would be 5% higher without four-phonon scattering, and 1% higher in the relaxation-time approximation.", "Our own correction for the longest sound waves, which phono3py's mesh samples poorly, gives 12% of the conductivity.", "The grains' walls are taken to scatter every phonon. The conductivity in grains includes 0.40 W/(m K) of tunnelling, which was calculated again with the walls' scattering added to the modes' widths. The values by axis within one grain include tunnelling.", "Tunnelling isn't calculated again for the mean values without four-phonon scattering and with one isotope of each element, but is held at 0.40 W/(m K).", "By the fitted force constants, the lowest optical mode at Γ is 70 cm⁻¹, moving the atoms mostly perpendicular to c, with 41% of its kinetic energy on Hf, 39% on Ta and 19% on O; and the lowest mode of the waves that double the cell, at M, is 18 cm⁻¹, with 51% of its kinetic energy on La, 23% on Hf and 17% on Ta. Under 40 cm⁻¹ the fit can be off by tens of cm⁻¹, and can hide a weak instability. A mode can be low because its atoms are heavy, so these shares needn't show which atom is held most loosely.", "A separate calculation of its harmonic spectrum, by frozen waves, found no imaginary mode at its own wavevectors."]}, "run_times": {"this_property": ["Drawing of randomly displaced supercells: 2 s on 4 vCPUs (AMD EPYC).", "r²SCAN single point, 76 runs: from 9 s (54 atoms, 2×2×2 k-mesh) to 30 s (90 atoms, 6 k-points) on 16 vCPUs (AMD EPYC), summing to 21 min.", "r²SCAN single point, 6 runs (54 atoms, 6 k-points): 21 to 30 s each on 4 vCPUs (AMD EPYC), summing to 2.5 min.", "r²SCAN DFPT permittivity and Born charges with their ground state (18 atoms, 48 k-points, further k-points of its own for the field's response): 13 s on 16 vCPUs (AMD EPYC).", "phono3py and FourPhonon, phonon Boltzmann transport with three-phonon scattering and randomly sampled four-phonon processes, after a fit of force constants to given forces (18 atoms, 405 three-phonon q-points): 3.6 min on 16 vCPUs (AMD EPYC).", "Together these used 6.9 vCPU-hours."]}}